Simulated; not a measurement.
{"formula": "Cs3Ge2Cl9", "space_group": "P3m1", "property": "relaxed structure and formation energy", "method": {"name": "r²SCAN+rVV10", "program": "dft"}, "notes": ["A learned potential took the relaxation's first steps, and DFT finished it. No distortion of lower symmetry was looked for, except any that an order of spins or orbitals brings, so the crystal may be unstable against one.", "The hull is built from a list of measured and predicted phases of these elements, in the same method. Most of those were relaxed by a learned potential and then loosely by DFT, which in a few left the potential's cell as it was.", "A label such as Cs1 counts that element's sites, in the structure's order.", "The formation energy is relative to bcc Cs, diamond Ge and Cl₂ molecules.", "Our list of phases has no other structure of this formula, so none was compared.", "The gap of a halide in r²SCAN+rVV10 is typically 25 to 35% too narrow, by our tests."], "structure": {"cell": {"a": 7.257, "c": 9.015}, "sites": [["Cs", "1a", 0, 0, 0], ["Cs", "1b", "1/3", "2/3", 0.3307], ["Cs", "1c", "2/3", "1/3", 0.6604], ["Ge", "1a", 0, 0, 0.4647], ["Ge", "1b", "1/3", "2/3", 0.8434], ["Cl", "3d", 0.1829, 0.8171, 0.6903], ["Cl", "3d", 0.4847, 0.5153, 0.9867], ["Cl", "3d", 0.8406, 0.1594, 0.3308]], "relaxed_in": "r²SCAN+rVV10", "before_relaxation": {"source": "a guess, made by putting other elements into another crystal's structure, and relaxing or resizing it with learned potentials", "space_group": "P3m1", "cell": {"a": 7.385, "c": 9.193}, "sites": [["Cs", "1a", 0, 0, 0], ["Cs", "1b", "1/3", "2/3", 0.3333], ["Cs", "1c", "2/3", "1/3", 0.6641], ["Ge", "1a", 0, 0, 0.463], ["Ge", "1b", "1/3", "2/3", 0.8459], ["Cl", "3d", 0.1855, 0.8145, 0.6947], ["Cl", "3d", 0.4824, 0.5176, 0.9863], ["Cl", "3d", 0.8428, 0.1572, 0.3327]]}}, "values": {"formation_energy_eV_per_atom": -1.696, "energy_above_hull_meV_per_atom": 0, "cohesive_energy_eV_per_atom": 3.29, "band_gap_eV": 1.75, "gap_is_direct": false, "least_direct_gap_eV": 1.91, "density_g_per_cm3": 3.49, "volume_Å3_per_atom": 29.37, "magnetic_order": "none", "dimensions_of_bonding": 3, "is_polar": true, "nearest_neighbours_Å": {"Ge–Cl": 2.3, "Cs–Cl": 3.59}, "neighbours": {"Cs1": "12 Cl (3 at 3.59, 3 at 3.62 and 6 at 3.64 Å) [CsCl₁₂ cuboctahedron]", "Cs2 and Cs3": "12 Cl at 3.63 to 3.75 Å [CsCl₁₂ cuboctahedron]", "Ge1": "6 Cl (3 at 2.34 and 3 at 3.07 Å) [GeCl₃ trigonal pyramid]", "Ge2": "6 Cl (3 at 2.30 and 3 at 2.34 Å) [GeCl₆ octahedron]", "Cl1": "2 Ge at 2.34 and 3.07 Å (175° apart) and 4 Cs (1 at 3.62, 2 at 3.64 and 1 at 3.75 Å)", "Cl2 and Cl3": "1 Ge at 2.30 to 2.34 Å and 4 Cs at 3.59 to 3.73 Å"}, "lowest_mixture_of_other_formulas": [{"formula": "Cs2GeCl6", "space_group": "Fm-3m", "share_of_atoms": 0.643, "formation_energy_eV_per_atom": -1.744, "structure_is_from": "the Materials Project"}, {"formula": "CsGeCl3", "space_group": "R3m", "share_of_atoms": 0.357, "formation_energy_eV_per_atom": -1.599, "structure_is_from": "the Materials Project"}], "energy_above_that_mixture_meV_per_atom": -3}, "notes_on_the_results": {"notes": ["Through its 6 Cl, each Ge shares corners with 3 Ge (Ge–Cl–Ge 175°). That count leaves out Cs.", "The relaxed crystal is itself among the listed phases, one built by analogy with a form of Cs₃Sb₂Cl₉.", "No moments survive from a start with parallel spins.", "The band gap is indirect, from H to A. The least direct gap lies at K."], "on_the_method": {"known_error": "On compounds with a large volume per atom in our tests, it missed measured formation enthalpies by 0.06 eV per atom and volumes by 1.7% on average. Its competing phases and elements may have used any of our builds. Put on one zero, their energies agreed within 0.13 meV per atom in nine of ten, but about one magnetic run in fifty ended in another state."}}, "run_times": {"relaxation_and_ground_state": ["The learned potential PET-MAD, first guess at the structure, which DFT may not use (14 atoms): 11 s on 4 vCPUs (AMD EPYC).", "r²SCAN+rVV10 single point, 2 runs (14 atoms): 11 s (18 k-points, spin-polarised) and 14 s (100 k-points) on 4 vCPUs (AMD EPYC).", "r²SCAN+rVV10 relaxation (14 atoms, 18 k-points, 7 steps): 32 s on 4 vCPUs (Intel Xeon).", "r²SCAN+rVV10 single point with band energies (14 atoms, 36 k-points, bands at 25 k-points): 12 s on 16 vCPUs (Intel Xeon).", "r²SCAN+rVV10 single point with band energies (14 atoms, 36 k-points, bands at 16 k-points): 10 s on 4 vCPUs (AMD EPYC).", "Together these used 8.4 vCPU-minutes."]}}